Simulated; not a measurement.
{"formula": "Pd3Au2Sn", "space_group": "Cmmm", "property": "Bader charges", "method": {"name": "r²SCAN, with Bader's analysis of the density", "program": "our DFT code", "known_error": "In our tests on over 100 crystals, our DFT code's and VASP's mean charges of an element differed by 0.01 e in the median, and by about 0.3 e at most, in perchlorates, where our DFT code's match a calculation with all the electrons."}, "notes": ["Sites are numbered by element in the order of the structure's list, and are given only where an element's atoms differ by 0.05 e or more.", "A Bader charge is not an oxidation state: in a salt it's usually smaller, and in an alloy it also counts how the atoms share the space.", "Our own script averages the atoms' charges, and gives any maximum of the density on a bond between two like atoms of a non-metal or metalloid to those atoms.", "Electrons between the atoms, as in an electride, count as an atom's unless the density has a maximum there.", "The values leave out spin–orbit coupling."], "values": {"mean_charges_e": {"Pd": -0.15, "Au": -0.22, "Sn": 0.89}, "charges_of_unlike_sites_e": {"Pd1": -0.11, "Pd2": -0.17, "Au1": -0.16, "Au2": -0.18, "Au3": -0.26}, "mean_basin_volumes_Å3": {"Pd": 16.0, "Au": 18.3, "Sn": 15.4}}, "structure": {"cell": {"a": 4.72, "b": 14.2, "c": 5.972}, "sites": [["Pd", "4k", 0, 0, 0.2516], ["Pd", "8n", 0, 0.3272, 0.2609], ["Au", "2b", 0.5, 0, 0], ["Au", "2c", 0.5, 0, 0.5], ["Au", "4i", 0, 0.1643, 0], ["Sn", "4j", 0, 0.1592, 0.5]], "relaxed_in": "r²SCAN", "starting_structure": "a calculated one from the Alexandria database"}, "ground_state": {"method": "r²SCAN", "program": "our DFT code", "energy_above_hull_meV_per_atom": 32, "magnetic_order": "none"}, "run_times": {"this_property": ["Our DFT code, r²SCAN single point with Bader charges (12 atoms, 480 k-points): 13 s on 16 vCPUs (AMD EPYC)."]}}